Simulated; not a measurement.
{"formula": "GaBr3", "space_group": "P2_1/c", "property": "relaxed structure and ground state", "method": {"name": "PBE0", "program": "dft", "in_general": "The crystal is relaxed with density functional theory in a plane-wave PAW code, using PBE0, a hybrid functional with a quarter of exact exchange, with spin. DFT starts from a learned potential's guess (PET-MAD or PET-OMat) where that lies near the starting structure, and from the starting structure too where the guess goes far. A few collinear magnetic orders are tried wherever a moment survives, and the relaxation keeps the starting symmetry unless such an order lowers it. All this is at 0 K, for perfectly ordered crystals, without zero-point energy, spin–orbit coupling, a Hubbard U or long-range dispersion forces. Here r²SCAN relaxes each crystal first and searches its magnetic orders. PBE0 then relaxes it again on a coarser k-mesh, and its energy is corrected to the usual mesh by the change that r²SCAN shows between the two. In HSE06, where we tested it, that leaves an error of about 2 meV per atom in an insulator, and up to 20 in a metal. Where both functionals give a crystal no moments and a gap of over 0.15 eV, and r²SCAN shows that the coarser mesh displaces its structure, that is corrected in the same way."}, "caution": "Some of these results are doubtful; see the notes after them.", "structure": {"cell": {"a": 9.487, "b": 6.343, "c": 11.973, "beta": 108.36}, "sites": [["Ga", "4e", 0.1891, 0.0075, 0.0468], ["Br", "4e", 0.0036, 0.7028, 0.3976], ["Br", "4e", 0.3063, 0.2721, 0.456], ["Br", "4e", 0.3162, 0.7033, 0.6978]], "relaxed_in": "PBE0", "starting_structure": "a measured one from the Crystallography Open Database", "before_relaxation": {"space_group": "P2_1/c", "cell": {"a": 8.874, "b": 5.637, "c": 11.006, "beta": 107.81}, "sites": [["Ga", "4e", 0.2005, 0.0022, 0.0496], ["Br", "4e", 0.0014, 0.7233, 0.385], ["Br", "4e", 0.3276, 0.2485, 0.4531], ["Br", "4e", 0.3297, 0.7439, 0.7096]]}}, "values": {"volume_Å3_per_atom": 42.74, "density_g_per_cm3": 3.01, "formation_energy_eV_per_atom": -0.963, "band_gap_eV": 5.59, "least_direct_gap_eV": 5.59, "magnetic_order": "none"}, "measured": ["Measured at an unlisted temperature: a = 8.874 Å, b = 5.637 Å, c = 11.006 Å and β = 107.81° (Zeitschrift für Kristallographie 219, 88, 2004; COD 8103998). The relaxed volume is 30.5% larger. In the measured cell, the relaxed fractional coordinates put every atom within 0.28 Å of its measured place."], "notes_on_the_results": {"notes": ["Relaxed GaBr₃: space group P2_1/c, 16 atoms in the primitive cell, 42.74 Å³ per atom, 3.01 g/cm³", "Neighbours: Ga has 4 Br (2 at 2.27 and 2 at 2.47 Å) [GaBr₄ tetrahedron, angles 93 to 122°]. Br1 has 2 Ga at 2.47 Å (87° apart). Br2 has 1 Ga at 2.27 Å. Br3 has 1 Ga at 2.27 Å. The shortest Ga–Ga distance is 3.41 Å.", "The strongest bonds, judged by their lengths, form separate Ga₂Br₆ groups, and the shortest contact between those is Br–Br at 4.34 Å.", "Formation energy: −0.963 eV per atom, from α-Ga (space group Cmce) and solid Br₂ (space group Cmce).", "Magnetism: no moments.", "r²SCAN had relaxed the crystal to 34.93 Å³ per atom.", "Band gap (PBE0): 5.59 eV, direct, at Γ. The valence bands are as high at the zone-boundary point k = (0.5, 0.5, 0), to within 0.01 eV. On this structure r²SCAN's gap is 4.11 eV, and its least direct gap is 4.12 eV. Here k is in the reciprocal axes of the conventional cell."], "on_the_method": {"caveats": ["Its layers, chains or molecules are all but unbound in this functional, so its volume probably depends on where the relaxation stopped."]}}, "run_times": {"this_calculation": ["r²SCAN single point, 2 runs (16 atoms): 5 s (9 k-points) and 13 s (24 k-points, spin-polarised) on 4 vCPUs (AMD EPYC).", "r²SCAN single point (16 atoms, 60 k-points): 6 s on 16 vCPUs (AMD EPYC).", "r²SCAN relaxation, 2 runs (16 atoms): 6 s (72 k-points, 2 steps) and 7 s (24 k-points, 6 steps) on 16 vCPUs (AMD EPYC).", "PBE0 relaxation, 2 runs (16 atoms, 9 k-points): 23 s (2 steps) and 48 s (8 steps) on 16 vCPUs (AMD EPYC).", "r²SCAN single point with band energies, 4 runs (16 atoms, 18 k-points): from 6 s (bands at 21 k-points) to 11 s (bands at 15 k-points) on 16 vCPUs, summing to 38 s.", "PBE0 single point with band energies (16 atoms, 12 k-points, bands at 3 k-points): 19 s on 32 vCPUs (AMD EPYC).", "Together these used 45 vCPU-minutes."]}}